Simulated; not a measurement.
{"formula": "K4V2S7", "space_group": "C2/m", "property": "refractive index and optical absorption", "method": {"name": "r²SCAN+rVV10 by independent particles, moved to HSE06's gap, without excitons, local fields, phonons or spin–orbit coupling", "program": "dft", "known_error": "In our tests on 54 crystals with direct gaps over 1.2 eV, it missed the refractive index measured below the gap by 3% on average, while Abbe numbers were about a quarter too high, and absorption near the edge was often only half the measured."}, "notes": ["The onsets share the error of HSE06's gap. We have no test on such crystals, and in our tests on other compounds of early transition metals HSE06 was usually wider than the measured gap, mostly an edge of absorption, by 0.4 to 1.0 eV.", "The remaining notes are on the crystal's structure and ground state.", "The gap in r²SCAN+rVV10 is typically 20 to 30% too narrow, by our tests."], "values": {"refractive_index_at_long_wavelengths": 2.38, "electronic_permittivity": 5.68, "refractive_index_at_589_nm": 3.3, "refractive_index_at_589_nm_by_polarisation": {"at 26° from a": 2.72, "along b": 3.03, "at 41° from c": 4.14}, "birefringence_at_long_wavelengths": 0.156, "birefringence_at_589_nm": 1.42, "abbe_number": null, "onset_of_direct_absorption_at_1_per_μm_eV": 1.85, "onset_above_band_gap_eV": 0.03, "onset_of_direct_absorption_at_10_per_μm_eV": 2.1, "direct_absorption_at_589_nm_per_μm": 10, "efficiency_of_an_ideal_solar_cell_0.5_μm_thick_by_direct_absorption_percent": 25.4}, "structure": {"cell": {"a": 12.319, "b": 7.084, "c": 8.688, "beta": 105.48}, "sites": [["K", "2a", 0, 0, 0], ["K", "2c", 0, 0, 0.5], ["K", "4i", 0.3356, 0, 0.268], ["V", "4i", 0.3534, 0, 0.7879], ["S", "2b", 0, 0.5, 0], ["S", "4i", 0.1973, 0, 0.8492], ["S", "8j", 0.1303, 0.2572, 0.3429]], "relaxed_in": "r²SCAN+rVV10", "starting_structure": "a calculated one from the Open Quantum Materials Database"}, "ground_state": {"method": "r²SCAN+rVV10", "program": "dft", "energy_above_hull_meV_per_atom": 73, "magnetic_order": "none"}, "notes_on_the_results": {"notes": ["Every transition is moved up by 0.61 eV, which makes the least direct gap 1.84 eV, as in HSE06. The band gap in HSE06 is 1.82 eV, and without phonons nothing is absorbed between the two.", "The transition across r²SCAN+rVV10's least direct gap, at Γ, is allowed: its Kane energy 2|p|²/m is 1.12 eV, as a mean over polarisations. That is summed over the 2 transitions within about 0.03 eV of the lowest.", "Some polarisation reaches 1 per μm at 1.84 eV, and at 2.20 eV all of them do, a spread of 0.36 eV. The first polarisation lies nearly perpendicular to the ab plane and the last at 17° from a, 79° apart.", "Up to 9 eV, the mean ε₂, smoothed by 0.1 eV, has peaks of 7.3 at 2.3 eV, 4.9 at 3.9 eV, 4.3 at 5.1 eV and 4.9 at 6.4 eV.", "Light of 589 nm lies above the direct gap, so the index there is the real part of a complex one, which we haven't tested and which can change fast with the wavelength. The mean index doesn't rise from 656 nm to 486, where it is 3.12 and 2.32, so it has no Abbe number.", "The mean indices, the absorption, its onsets and the efficiency are from n and k averaged over the three principal polarisations, whose permittivities are the eigenvalues of the complex tensor. The electronic permittivity is the mean of those eigenvalues in the static limit, and so needn't be the mean index squared. At 589 nm the three polarisations have indices of 2.75, 3.03 and 4.12, and coefficients 4πk/λ of 1.3, 8.4 and 22 per μm. The principal polarisations aren't all linear here, so their indices differ from those of linear ones, which give the birefringence. The onsets that are given for single polarisations are for linear ones, which needn't be these. Where the polarisations differ much, a real film or powder can be far from their mean, depending on its grains' size and orientation.", "Sunlight (AM1.5G) offers 19.1 mA/cm² above the band gap of 1.82 eV, of which a film 500 nm thick on a mirror, with no reflection at its front, absorbs 18.1. With only the radiative loss of a perfect absorber with that gap, a film's efficiency would be 25.4%."]}, "run_times": {"this_property": ["HSE06 single point with band energies (13 atoms, 48 k-points, bands at 4 k-points): 25 s on 16 vCPUs (Intel Xeon).", "r²SCAN+rVV10 single point with independent-particle optics (13 atoms, 48 k-points, 128 bands, k·p interpolation between the k-points): 80 s on 4 vCPUs (Intel Xeon).", "r²SCAN+rVV10 single point with independent-particle optics (13 atoms, 48 k-points, 1 k-point for the optics, 31 empty bands): 46 s on 4 vCPUs (Intel Xeon).", "Together these used 15 vCPU-minutes."]}}